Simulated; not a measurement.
{"series": "Capture at the (+2/+1) level of interstitials in wurtzite AlN", "what_changes": "the atom that is put in", "about": "These values are gathered from the members' own records, and the series may have further members that aren't given here. A pair of members is compared in the methods that have both. The methods disagree on it if two put it in opposite orders, each by more than any stated margin, and it's otherwise too close to tell if one is within that margin. Signs are counted likewise. A percentage is null where the mean size is within the margin. Agreement between methods doesn't show that they're right.", "quantities": [{"quantity": "the level above the valence band, in eV", "methods_and_checks": ["DFT, in supercells of 120 to 224 sites, with the screened hybrid HSE06, r²SCAN with 1/ε∞ of exact exchange (DD-r²SCAN), the middle-range hybrid HISS and plain r²SCAN. Each has its own band edges and its own curves, along the line between the two charges' minima. A small v is a vacancy. HSE06's levels passed their lab check, missing 55 measured ones, mostly in Si, Ge and GaN, by 0.13 eV on average (10% of the gap), while HISS's and r²SCAN's failed it. HSE06's differences within a host missed by 0.14 eV, nearly their own mean size, its only three in oxides were about 0.4 eV too shallow, and no gate oxide or silicon nitride was checked."], "members": [{"member": "C_i", "note": "Its own record has further notes.", "HSE06": 2.11, "DD-r²SCAN": 2.52, "HISS": 2.53, "r²SCAN": 1.48}, {"member": "N_i", "note": "It's outside the gap in r²SCAN.", "HSE06": 0.52, "DD-r²SCAN": 0.82, "HISS": 0.8, "r²SCAN": -0.02}, {"member": "Al_i", "note": "+2 is never the stable charge.", "HSE06": 3.48, "DD-r²SCAN": 4.13, "HISS": 4.04, "r²SCAN": 3.04}], "agreement": {"margin": 0.03, "all methods": {"on_each_member's_sign": {"agree": 2, "disagree": 0, "too_close_to_tell": 1}, "on_each_pair's_order": {"agree": 3, "disagree": 0}}, "DD-r²SCAN against HSE06": {"on_each_member's_sign": {"agree": 3, "disagree": 0}, "on_each_pair's_order": {"agree": 3, "disagree": 0}, "mean_difference": 0.453, "mean_absolute_difference_as_percent_of_the_mean_size": 22.3, "mean_absolute_difference_in_changes_between_members_as_percent_of_their_mean_size": 11.8}, "HISS against HSE06": {"on_each_member's_sign": {"agree": 3, "disagree": 0}, "on_each_pair's_order": {"agree": 3, "disagree": 0}, "mean_difference": 0.42, "mean_absolute_difference_as_percent_of_the_mean_size": 20.6, "mean_absolute_difference_in_changes_between_members_as_percent_of_their_mean_size": 9.5}, "r²SCAN against HSE06": {"on_each_member's_sign": {"agree": 2, "disagree": 0, "too_close_to_tell": 1}, "on_each_pair's_order": {"agree": 3, "disagree": 0}, "mean_difference": -0.537, "mean_absolute_difference_as_percent_of_the_mean_size": 26.4, "mean_absolute_difference_in_changes_between_members_as_percent_of_their_mean_size": 6.4}}}, {"quantity": "the mean of the two charges' relaxation energies, in eV", "methods_and_checks": ["DFT, in supercells of 120 to 224 sites, with the screened hybrid HSE06, r²SCAN with 1/ε∞ of exact exchange (DD-r²SCAN), the middle-range hybrid HISS and plain r²SCAN. Each has its own band edges and its own curves, along the line between the two charges' minima. A small v is a vacancy. These missed their lab check: 20 in HSE06, mostly in GaN, were too large by 0.17 eV on average (53% of their mean), as an offset and not a factor, though changes within a host were good to 28%."], "members": [{"member": "C_i", "note": "Its own record has further notes.", "HSE06": 1.43, "DD-r²SCAN": 1.51, "HISS": 1.6, "r²SCAN": 1.3}, {"member": "N_i", "note": "r²SCAN's rests on an extended curve.", "HSE06": 1.28, "DD-r²SCAN": 1.39, "HISS": 1.55, "r²SCAN": 0.91}, {"member": "Al_i", "note": "+2 is never the stable charge.", "HSE06": 1.28, "DD-r²SCAN": 1.34, "HISS": 1.39, "r²SCAN": 1.24}], "agreement": {"margin": 0.03, "all methods": {"on_each_member's_sign": {"agree": 3, "disagree": 0}, "on_each_pair's_order": {"agree": 2, "disagree": 1}}, "DD-r²SCAN against HSE06": {"on_each_member's_sign": {"agree": 3, "disagree": 0}, "on_each_pair's_order": {"agree": 2, "disagree": 0, "too_close_to_tell": 1}, "mean_difference": 0.0833, "mean_absolute_difference_as_percent_of_the_mean_size": 6.3, "mean_absolute_difference_in_changes_between_members_as_percent_of_their_mean_size": 33.3}, "HISS against HSE06": {"on_each_member's_sign": {"agree": 3, "disagree": 0}, "on_each_pair's_order": {"agree": 2, "disagree": 0, "too_close_to_tell": 1}, "mean_difference": 0.183, "mean_absolute_difference_as_percent_of_the_mean_size": 13.8, "mean_absolute_difference_in_changes_between_members_as_percent_of_their_mean_size": 106.7}, "r²SCAN against HSE06": {"on_each_member's_sign": {"agree": 3, "disagree": 0}, "on_each_pair's_order": {"agree": 2, "disagree": 0, "too_close_to_tell": 1}, "mean_difference": -0.18, "mean_absolute_difference_as_percent_of_the_mean_size": 13.5, "mean_absolute_difference_in_changes_between_members_as_percent_of_their_mean_size": 220.0}}}, {"quantity": "the classical barrier to capturing a hole, in eV, where the level is in the gap and the curves give one under 2.5", "methods_and_checks": ["DFT, in supercells of 120 to 224 sites, with the screened hybrid HSE06, r²SCAN with 1/ε∞ of exact exchange (DD-r²SCAN), the middle-range hybrid HISS and plain r²SCAN. Each has its own band edges and its own curves, along the line between the two charges' minima. A small v is a vacancy. These missed their lab check: half of 16 in HSE06 were 0.12 to 2.3 eV where the measured activation energy is under 0.09, so a high one doesn't show that the real capture is slow."], "members": [{"member": "C_i", "note": "Its own record has further notes. HSE06's is 0.4 to over 2.5, by where the extension begins."}, {"member": "N_i", "HSE06": 0.08, "DD-r²SCAN": 0.02, "HISS": 0.06}, {"member": "Al_i", "note": "+2 is never the stable charge."}]}]}